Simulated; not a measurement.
{"formula": "Hf2Ni2GaBi", "space_group": "I-42d", "property": "effective masses", "method": {"name": "r²SCAN without spin–orbit coupling or phonons, as the bare bands' conductivity masses, averaged over each edge's carriers at 300 K", "program": "The DFT code and BoltzTraP2 26.3.1", "known_error": "We have no test on the edges of a gap that may lie between d levels, whose masses depend strongly on the functional."}, "notes": ["A carrier's mass is the harmonic mean over directions.", "The distance to the next band is the least at one k-point, among the states within 0.1 eV of the edge.", "Spin–orbit coupling on its heavy atoms can change the masses markedly.", "The remaining notes are on the crystal's structure and ground state.", "Without spin–orbit coupling, the gap in r²SCAN of a compound of Pb, Bi or Po can be far wider than the real one, as it is in PbTe and Bi₂Te₃."], "structure": {"cell": {"a": 6.039, "c": 12.025}, "sites": [["Hf", "8c", 0, 0, 0.2408], ["Ni", "8d", 0.2415, 0.25, 0.125], ["Ga", "4a", 0, 0, 0], ["Bi", "4b", 0, 0, 0.5]], "relaxed_in": "r²SCAN", "starting_structure": "a calculated one from the Open Quantum Materials Database"}, "values": {"electron_mass_mₑ": 0.59, "electron_masses_by_direction_mₑ": {"in the ab plane": 0.46, "along c": 1.4}, "electron_density_of_states_mass_mₑ": 0.83, "effective_density_of_conduction_states_at_300_K_per_cm3": 1.9e+19, "conduction_bottom_at": "Γ", "distance_to_the_next_conduction_band_eV": 0.0, "hole_mass_mₑ": 0.76, "hole_masses_by_direction_mₑ": {"in the ab plane": 0.77, "along c": 0.76}, "hole_density_of_states_mass_mₑ": 2.4, "effective_density_of_valence_states_at_300_K_per_cm3": 9.4e+19, "valence_top_at": "Γ", "distance_to_the_next_valence_band_eV": 0.0}, "ground_state": {"method": "r²SCAN", "program": "dft", "energy_above_hull_meV_per_atom": 0, "magnetic_order": "none"}, "run_times": {"this_property": ["r²SCAN single point with band energies (12 atoms, 5×5×5 k-mesh, bands at 30 k-points): 17 s on 4 vCPUs (AMD EPYC).", "r²SCAN single point with band energies, 5 runs (12 atoms, 5×5×5 k-mesh): from 39 s (bands at 166 k-points) to 78 s (bands at 320 k-points) on 16 vCPUs (Intel Xeon), summing to 4.6 min.", "BoltzTraP2, band interpolation and Boltzmann transport (12 atoms, 7 bands, 673 irreducible k-points): 22 s on 4 vCPUs (AMD EPYC).", "Together these used 76 vCPU-minutes."]}}